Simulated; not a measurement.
{"formula": "RuSbTe", "space_group": "P2_1/c", "property": "orbital make-up of the electronic states", "method": {"name": "r²SCAN, with Löwdin's projections of the states", "program": "our DFT code", "known_error": "In our tests on 61 crystals, our DFT code and VASP agreed within 0.05 eV on a centre and 1 point on a share nine times in ten, but another choice of orbitals often changes a share by 10 to 60% of itself, and typically moves a centre by 0.1 eV, or by 0.3 for an early metal's d and 0.7 for a metal's p."}, "notes": ["Our DFT code projects the states on free atoms' orbitals, made orthogonal by Löwdin's method, and our own script averages over energy, so counts and shares are approximate.", "A shell's centre is the mean energy of the middle 80% of its filled states, over all its element's atoms, and its marks are the means around their 10% and 90% points. Its count includes its share of the bonds, so a formally empty shell has one too.", "Energies are from the valence-band top, and states are counted down to −12 eV, or −17 for Sb 5s, Sb 5p, Te 5s and Te 5p. A shell may have gaps between its marks, so its centre is a mean and needn't be a level. Weight in a distant band can pull a mark far out, and the centre too.", "The shares of the highest filled and the lowest empty state are means over any states that are degenerate with them. Those within 0.3 eV can differ, since a flatter band nearby can outweigh that state.", "The rest of the states lies in shells that aren't named, such as most elements' outer s, or in no orbital, as between the atoms. Most metals' empty p shells aren't projected on, so their neighbours' counts and shares take in part of that weight.", "These states are calculated without spin–orbit coupling, which would split Sb 5p and Te 5p."], "caution": "The crystal's structure or ground state is in some doubt; see the notes after the results.", "structure": {"cell": {"a": 6.649, "b": 6.565, "c": 6.712, "beta": 113.97}, "sites": [["Ru", "4e", 0.2234, 0.0003, 0.2062], ["Sb", "4e", 0.3592, 0.1397, 0.6179], ["Te", "4e", 0.1537, 0.6349, 0.3199]], "relaxed_in": "r²SCAN", "starting_structure": "a calculated one from the Materials Project"}, "values": {"filled_shells": {"Ru 4d": {"electrons_per_atom": 7.5, "centre_eV": -2.19, "lower_mark_eV": -4.7, "upper_mark_eV": -0.7}, "Sb 5s": {"electrons_per_atom": 1.7, "centre_eV": -9.15, "lower_mark_eV": -11.0, "upper_mark_eV": -5.3}, "Sb 5p": {"electrons_per_atom": 3.2, "centre_eV": -2.98, "lower_mark_eV": -6.6, "upper_mark_eV": -0.8}, "Te 5s": {"electrons_per_atom": 1.7, "centre_eV": -11.95, "lower_mark_eV": -13.0, "upper_mark_eV": -7.2}, "Te 5p": {"electrons_per_atom": 4.0, "centre_eV": -3.81, "lower_mark_eV": -6.3, "upper_mark_eV": -1.1}}, "shares_within_0.3_eV_of_the_valence_band_top_percent": {"Ru 4d": 52, "Sb 5p": 24, "Te 5p": 17, "Te 5s": 1, "Sb 5s": 1, "the rest": 5}, "shares_within_0.3_eV_of_the_conduction_band_bottom_percent": {"Ru 4d": 60, "Te 5p": 25, "Sb 5p": 8, "Sb 5s": 3, "Te 5s": 2, "the rest": 2}, "shares_of_the_highest_filled_state_percent": {"Ru 4d": 40, "Sb 5p": 33, "Te 5p": 19, "Te 5s": 1, "Sb 5s": 1, "the rest": 6}, "shares_of_the_lowest_empty_state_percent": {"Ru 4d": 60, "Te 5p": 31, "Sb 5p": 7, "the rest": 3}}, "ground_state": {"method": "r²SCAN", "program": "our DFT code", "energy_above_hull_meV_per_atom": 0, "magnetic_order": "none"}, "notes_on_the_results": {"notes": ["The remaining notes are on the crystal's structure and ground state.", "Without spin–orbit coupling, a narrow gap in r²SCAN of a compound of Sb, Te, Hg or Tl can be too wide as well as too narrow."]}, "run_times": {"this_property": ["Our DFT code, r²SCAN single point with density of states (12 atoms, 5×5×5 k-mesh, 9×9×9 k-mesh for the density of states): 53 s on 16 vCPUs (AMD EPYC)."]}}